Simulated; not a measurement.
{"formula": "BaAuZn2", "space_group": "Cmcm", "property": "electric field gradients and quadrupole couplings", "method": {"name": "r²SCAN", "program": "dft", "known_error": "These runs use's own PAW data, which differ from the ground state's."}, "notes": ["The gradients are for atoms at rest. Vzz is the tensor's principal value of largest size. A coupling is the size of eQVzz/h, for the isotope's tabulated quadrupole moment Q (Stone, IAEA, INDC(NDS)-0833, 2021).", "Spin–orbit coupling is left out, which can move the gradients at and beside Au. In our tests it moved some heavy elements' by next to nothing, and Bi's in Bi₂Se₃ by over half."], "caution": "Some of these results are doubtful; see the notes after them.", "values": {"sites": {"Ba": {"Vzz_1e21_V_per_m2": -9.25, "asymmetry": 1.0, "isotope": "137Ba", "quadrupole_coupling_size_MHz": 52.8, "highest_NQR_line_MHz": 30.5}, "Au": {"Vzz_1e21_V_per_m2": 27.7, "asymmetry": 0.37, "Vzz_axis": "along b", "isotope": "197Au", "quadrupole_coupling_size_MHz": 366, "highest_NQR_line_MHz": 187}, "Zn": {"Vzz_1e21_V_per_m2": 4.82, "asymmetry": 0.21, "isotope": "67Zn", "quadrupole_coupling_size_MHz": 14.2, "highest_NQR_line_MHz": 4.23}}}, "structure": {"cell": {"a": 4.3, "b": 11.826, "c": 7.769}, "sites": [["Ba", "4c", 0, 0.0463, 0.25], ["Au", "4c", 0, 0.7735, 0.25], ["Zn", "8f", 0, 0.3191, 0.0614]], "relaxed_in": "r²SCAN", "starting_structure": "a calculated one from the Alexandria database"}, "ground_state": {"method": "r²SCAN", "program": "dft", "energy_above_hull_meV_per_atom": 58, "magnetic_order": "none"}, "notes_on_the_results": {"notes": ["By Löwdin's projections in the DFT code, Au's d orbitals hold 9.74 electrons, and dxy + dx²−y² − (dxz + dyz)/2 − dz² is 0.00, with z along the axis of Vzz. These counts move charge from anions to cations, so they compare only between sites with like neighbours, and to about 0.03 electron. A positive imbalance makes Vzz more positive, but uneven p orbitals, which aren't counted, often outweigh it.", "The gradient at Au is less sure than the known error says. Those of linear gold(I) were 11 to 38% too small, and those of square-planar gold(III) up to 1.9 mm/s off, most of all where the measured one is near zero.", "At Ba and Zn, a coarser mesh of k-points may change the gradient by up to a quarter, or by 0.04 × 10²¹ V/m² where it is small.", "Where the asymmetry is near 1, Vzz's sign and axis say little."]}, "run_times": {"this_property": ["r²SCAN single point with electric field gradients (8 atoms, 2,100 k-points): 1.8 min on 4 vCPUs (Intel Xeon).", "r²SCAN single point with electric field gradients on a coarser k-mesh as a check (8 atoms, 960 k-points): 47 s on 4 vCPUs (Intel Xeon).", "r²SCAN single point (8 atoms, 540 k-points): 42 s on 4 vCPUs (Intel Xeon).", "Together these used 13 vCPU-minutes."]}}